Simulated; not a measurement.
{"formula": "Rb2Al2O(PO4)2", "space_group": "P-1", "property": "electric field gradients and quadrupole couplings", "method": {"name": "r²SCAN", "program": "dft", "known_error": "In our tests on 74 crystals, 83 quadrupole couplings of various elements lay typically 10% from the measured ones, and within 25% four times in five, though small ones can be far off."}, "notes": ["The gradients are for atoms at rest. Vzz is the tensor's principal value of largest size. A coupling is the size of eQVzz/h, for the isotope's tabulated quadrupole moment Q (Stone, IAEA, INDC(NDS)-0833, 2021). A site's number counts its element's sites in the structure's order.", "The remaining notes are on the crystal's structure and ground state.", "The gap in r²SCAN is typically 20 to 30% too narrow, by our tests."], "caution": "Some of these results are doubtful; see the notes after them.", "structure": {"cell": {"a": 4.858, "b": 7.076, "c": 7.688, "alpha": 97.11, "beta": 107.3, "gamma": 108.62}, "sites": [["Rb", "2i", 0.2138, 0.8061, 0.6511], ["Al", "2i", 0.1642, 0.2383, 0.9721], ["P", "2i", 0.3832, 0.6564, 0.2369], ["O", "1a", 0, 0, 0], ["O", "2i", 0.0701, 0.6866, 0.2063], ["O", "2i", 0.3027, 0.4208, 0.1882], ["O", "2i", 0.3947, 0.2393, 0.5675], ["O", "2i", 0.5058, 0.7464, 0.087]], "relaxed_in": "r²SCAN", "starting_structure": "a calculated one from the Open Quantum Materials Database"}, "values": {"sites": {"Rb": {"Vzz_1e21_V_per_m2": 4.09, "asymmetry": 0.86, "isotope": "87Rb", "quadrupole_coupling_size_MHz": 13.2, "highest_NQR_line_MHz": 7.37}, "Al": {"Vzz_1e21_V_per_m2": -2.43, "asymmetry": 0.03, "Vzz_axis": "towards a neighbouring O", "isotope": "27Al", "quadrupole_coupling_size_MHz": 8.62, "highest_NQR_line_MHz": 2.58}, "P": {"Vzz_1e21_V_per_m2": -4.46, "asymmetry": 0.16}, "O1": {"Vzz_1e21_V_per_m2": 4.12, "asymmetry": 0.16, "isotope": "17O", "quadrupole_coupling_size_MHz": 2.55, "highest_NQR_line_MHz": 0.761}, "O2": {"Vzz_1e21_V_per_m2": 9.49, "asymmetry": 0.27, "isotope": "17O", "quadrupole_coupling_size_MHz": 5.88, "highest_NQR_line_MHz": 1.74}, "O3": {"Vzz_1e21_V_per_m2": 9.72, "asymmetry": 0.14, "isotope": "17O", "quadrupole_coupling_size_MHz": 6.02, "highest_NQR_line_MHz": 1.8}, "O4": {"Vzz_1e21_V_per_m2": 7.67, "asymmetry": 0.04, "isotope": "17O", "quadrupole_coupling_size_MHz": 4.75, "highest_NQR_line_MHz": 1.42}, "O5": {"Vzz_1e21_V_per_m2": 9.5, "asymmetry": 0.26, "isotope": "17O", "quadrupole_coupling_size_MHz": 5.88, "highest_NQR_line_MHz": 1.74}}}, "ground_state": {"method": "r²SCAN", "program": "dft", "energy_above_hull_meV_per_atom": 11, "magnetic_order": "none"}, "notes_on_the_results": {"notes": ["By Löwdin's projections, Al's p orbital along the axis of Vzz holds 0.39 electrons, and the two across it 0.40 each on average. These counts move charge from anions to cations, so they compare only between sites with like neighbours, and to about 0.03 electron. In our tests an imbalance of under 0.2 electron followed the gradient poorly.", "Where the asymmetry is near 1, Vzz's sign and axis say little."]}, "run_times": {"this_property": ["r²SCAN single point with electric field gradients (15 atoms, 192 k-points): 10 s on 16 vCPUs (Intel Xeon).", "r²SCAN single point (15 atoms, 192 k-points): 11 s on 16 vCPUs (Intel Xeon).", "Together these used 5.6 vCPU-minutes."]}}